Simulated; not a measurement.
{"formula": "Sc2TaGe2", "space_group": "P4/mbm", "property": "electric field gradients and quadrupole couplings", "method": {"name": "r²SCAN", "program": "dft", "known_error": "In our tests on 74 crystals, none a known magnet or with a U, 83 quadrupole couplings lay typically 10% from the measured ones, but small ones can be far off, and in four salts with nearly degenerate d orbitals Fe's Mössbauer splittings were mostly 1.6 to 3 times too large."}, "notes": ["The gradients are for atoms at rest. Vzz is the tensor's principal value of largest size. A coupling is the size of eQVzz/h, for the isotope's tabulated quadrupole moment Q (Stone, IAEA, INDC(NDS)-0833, 2021).", "Spin–orbit coupling is left out, which can move the gradients at and beside Ta. In our tests it moved some heavy elements' by next to nothing, and Bi's in Bi₂Se₃ by over half.", "The gradients are those of the magnetic state, whose order, uneven filling of the orbitals or slight distortion can give a site a gradient or an asymmetry that the structure's symmetry forbids. Where it makes a site's atoms differ, the largest is given. An NQR line leaves out the hyperfine field of that order, which would split it.", "The remaining notes are on the crystal's structure and ground state.", "The magnetic orders were compared without spin–orbit coupling, which is strong on Ta, and can change which is lowest."], "caution": "Some of these results are doubtful; see the notes after them.", "structure": {"cell": {"a": 6.965, "c": 3.832}, "sites": [["Sc", "4g", 0.1725, 0.6725, 0], ["Ta", "2b", 0, 0, 0.5], ["Ge", "4h", 0.367, 0.867, 0.5]], "relaxed_in": "r²SCAN", "starting_structure": "a calculated one from the Alexandria database"}, "values": {"sites": {"Sc": {"Vzz_1e21_V_per_m2": -0.94, "asymmetry": 0.27, "Vzz_axis": "at right angles to c", "isotope": "45Sc", "quadrupole_coupling_size_MHz": 4.99, "highest_NQR_line_MHz": 1.06}, "Ta": {"Vzz_1e21_V_per_m2": 18.4, "asymmetry": 0.0, "isotope": "181Ta", "quadrupole_coupling_size_MHz": 1408, "highest_NQR_line_MHz": 302}, "Ge": {"Vzz_1e21_V_per_m2": 7.43, "asymmetry": 0.77, "isotope": "73Ge", "quadrupole_coupling_size_MHz": 35.2, "highest_NQR_line_MHz": 5.58}}}, "ground_state": {"method": "r²SCAN", "program": "dft", "energy_above_hull_meV_per_atom": 101, "magnetic_order": "antiferromagnetic"}, "notes_on_the_results": {"notes": ["At Ta and Ge, a coarser mesh of k-points may change the gradient by up to a quarter, or by 0.04 × 10²¹ V/m² where it is small.", "The remaining notes are on the crystal's structure and ground state.", "Only some starts reach its moments, and DFT often gives such a metal moments that the real one lacks, so this one's may not be real."]}, "run_times": {"this_property": ["r²SCAN single point with electric field gradients, 2 runs (20 atoms, spin-polarised): 43 s (250 k-points) and 71 s (490 k-points) on 16 vCPUs."]}}